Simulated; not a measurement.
{"formula": "Na2LiAlH6", "space_group": "R-3", "property": "electric field gradients and quadrupole couplings", "method": {"name": "r²SCAN", "program": "dft", "known_error": "In our tests on 74 crystals, 83 quadrupole couplings of various elements lay typically 10% from the measured ones, and within 25% four times in five, though small ones can be far off."}, "notes": ["The gradients are for atoms at rest. Vzz is the tensor's principal value of largest size. A coupling is the size of eQVzz/h, for the isotope's tabulated quadrupole moment Q (Stone, IAEA, INDC(NDS)-0833, 2021).", "Our tests had no ²H.", "The remaining notes are on the crystal's structure and ground state.", "The gap in r²SCAN is typically 20 to 30% too narrow, by our tests."], "values": {"sites": {"Na": {"Vzz_1e21_V_per_m2": 0.3, "asymmetry": 0.0, "isotope": "23Na", "quadrupole_coupling_size_MHz": 0.744, "highest_NQR_line_MHz": 0.372}, "Li": {"Vzz_1e21_V_per_m2": 0.01, "asymmetry": 0.0, "isotope": "7Li", "quadrupole_coupling_size_MHz": 0.0094, "highest_NQR_line_MHz": 0.0047}, "Al": {"Vzz_1e21_V_per_m2": -0.008, "asymmetry": 0.0, "Vzz_axis": "along c", "isotope": "27Al", "quadrupole_coupling_size_MHz": 0.029, "highest_NQR_line_MHz": 0.009}, "H": {"Vzz_1e21_V_per_m2": 0.7, "asymmetry": 0.09, "isotope": "2H", "quadrupole_coupling_size_MHz": 0.048, "highest_NQR_line_MHz": 0.037}}}, "structure": {"cell": {"a": 5.166, "c": 12.607}, "sites": [["Na", "6c", 0, 0, 0.2506], ["Li", "3a", 0, 0, 0], ["Al", "3b", 0, 0, 0.5], ["H", "18f", 0.0195, 0.4591, 0.2461]], "relaxed_in": "r²SCAN", "starting_structure": "a calculated one from the Alexandria database"}, "ground_state": {"method": "r²SCAN", "program": "dft", "energy_above_hull_meV_per_atom": 0, "magnetic_order": "none"}, "notes_on_the_results": {"notes": ["By Löwdin's projections, Al's p orbital along the axis of Vzz holds 0.74 electrons, and the two across it 0.74 each on average. These counts move charge from anions to cations, so they compare only between sites with like neighbours, and to about 0.03 electron. In our tests an imbalance of under 0.2 electron followed the gradient poorly."]}, "run_times": {"this_property": ["r²SCAN single point with electric field gradients (10 atoms, 7×7×7 k-mesh): 11 s on 4 vCPUs (Intel Xeon).", "r²SCAN single point (10 atoms, 7×7×7 k-mesh): 12 s on 4 vCPUs (Intel Xeon).", "Together these used 92 vCPU-seconds."]}}